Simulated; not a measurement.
{"formula": "SrLaCrO4", "space_group": "I4mm", "property": "electronic permittivity and Born charges", "method": {"name": "HSE06 perturbation theory, with the ions held, on the structure from r²SCAN+U (U = 1 eV on Cr), in its magnetic order and averaged over that order's domains", "program": "dft", "known_error": "In our tests of HSE06 on 15 magnetic insulators, beside four in which it gave no value or didn't finish, the electronic permittivity was typically 6% from the measured one, and no crystal's mean error was much over 10%, except in two compounds of Eu, whose values were 20 and 51% too high."}, "notes": ["The indices and the reflectance, at normal incidence, hold well below the gap and above the vibrations, and the polarisability is by Clausius and Mossotti's relation. A single permittivity is a mean over directions, and the single index and the reflectance follow from the mean electronic permittivity. The principal indices are listed lowest first, and the birefringence is their spread.", "Tensors have x along a and y in the plane of a and b, and a Born tensor is that of the atom at its site's listed position, with a row for each direction of the field. An element's sites are numbered in the structure's order.", "The structure's stability wasn't tested in HSE06.", "The remaining notes are on the crystal's structure and ground state.", "In our tests on oxides, the gap in r²SCAN with a U missed measured ones by 0.5 eV on average, and was about as often too wide as too narrow.", "r²SCAN+U can choose the wrong magnetic order, or give one to a crystal that really has none."], "values": {"electronic_permittivity": 4.39, "refractive_index": 2.09, "principal_refractive_indices": [2.082, 2.082, 2.118], "birefringence": 0.037, "reflectance_below_the_gap": 0.125, "electronic_polarisability_Å3_per_formula_unit": 11.8, "electronic_permittivity_tensor": [[4.33, 0, 0], [0, 4.33, 0], [0, 0, 4.49]], "born_charges_e": [{"site": "Sr", "mean": 2.55, "tensor": [[2.4, 0, 0], [0, 2.4, 0], [0, 0, 2.83]]}, {"site": "La", "mean": 4.06, "tensor": [[3.92, 0, 0], [0, 3.92, 0], [0, 0, 4.34]]}, {"site": "Cr", "mean": 3.34, "tensor": [[3.49, 0, 0], [0, 3.49, 0], [0, 0, 3.04]]}, {"site": "O1", "mean": -2.49, "tensor": [[-1.79, 0, 0], [0, -1.79, 0], [0, 0, -3.91]]}, {"site": "O2", "mean": -2.5, "tensor": [[-2.36, 0, 0], [0, -2.36, 0], [0, 0, -2.78]]}, {"site": "O3", "mean": -2.48, "tensor": [[-3.59, 0, 0], [0, -2.09, 0], [0, 0, -1.76]]}]}, "structure": {"cell": {"a": 3.871, "c": 12.416}, "sites": [["Sr", "2a", 0, 0, 0], ["La", "2a", 0, 0, 0.2824], ["Cr", "2a", 0, 0, 0.6387], ["O", "2a", 0, 0, 0.4724], ["O", "2a", 0, 0, 0.804], ["O", "4b", 0, 0.5, 0.1458]], "relaxed_in": "r²SCAN+U (U = 1 eV on Cr)", "starting_structure": "a calculated one, made by putting other elements into a structure from the Materials Project or the Crystallography Open Database and relaxing it with the learned potential PET-OMat"}, "ground_state": {"method": "r²SCAN+U", "program": "dft", "energy_above_hull_meV_per_atom": 0, "magnetic_order": "antiferromagnetic"}, "run_times": {"this_property": ["HSE06 single point (14 atoms, 36 k-points, spin-polarised): 18 s on 16 vCPUs (AMD EPYC).", "HSE06 DFPT permittivity and Born charges with their ground state (14 atoms, 36 k-points, further k-points of its own for the field's response, spin-polarised): 7.5 min on 32 vCPUs (Intel Xeon).", "Together these used 4.1 vCPU-hours."]}}